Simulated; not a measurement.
{"formula": "Ca3Co8B6", "space_group": "Fmmm", "property": "orbital make-up of the electronic states", "method": {"name": "r²SCAN, with Löwdin's projections of the states", "program": "our DFT code", "known_error": "In our tests on 61 crystals, our DFT code and VASP agreed within 0.05 eV on a centre and 1 point on a share nine times in ten, but another choice of orbitals often changes a share by 10 to 60% of itself, and typically moves a centre by 0.1 eV, or by 0.3 for an early metal's d and 0.7 for a metal's p."}, "notes": ["Our DFT code projects the states on free atoms' orbitals, made orthogonal by Löwdin's method, and our own script averages over energy, so counts and shares are approximate.", "A shell's centre is the mean energy of the middle 80% of its filled states, over all its element's atoms, and its marks are the means around their 10% and 90% points. Its count includes its share of the bonds, so a formally empty shell has one too.", "Energies are from the Fermi level, and states are counted down to −12 eV, or −17 for B 2p. A shell may have gaps between its marks, so its centre is a mean and needn't be a level. Weight in a distant band can pull a mark far out, and the centre too.", "Densities of states are of both spins, and are converged to about 5%, except beside narrow peaks and in dips. Those at the Fermi level are averaged over about 0.1 eV, so beside a steep edge they take in its tail.", "The rest of the states lies in shells that aren't named, such as most elements' outer s, or in no orbital, as between the atoms. Most metals' empty p shells aren't projected on, so their neighbours' counts and shares take in part of that weight.", "The empty d shell of Ca is projected on for the shares, and not for the counts.", "The d shell of Ca is wide enough to take in part of the neighbours' states, so its weight at the Fermi level can be too high.", "The remaining notes are on the crystal's structure and ground state.", "r²SCAN puts the magnetic metals Cr, Fe and Co too low in energy beside many of their compounds, so one that has been made can seem unstable, most of all where that element is among its competing phases."], "values": {"filled_shells": {"Co 3d": {"electrons_per_atom": 7.9, "centre_eV": -1.93, "lower_mark_eV": -4.2, "upper_mark_eV": -0.6}, "B 2p": {"electrons_per_atom": 2.7, "centre_eV": -3.66, "lower_mark_eV": -6.2, "upper_mark_eV": -1.4}}, "states_at_the_fermi_level_per_eV_per_atom": 0.36, "mean_states_per_eV_per_atom_in_ranges_from_the_fermi_level": {"−1.5 to 0 eV": 1.24, "−0.3 to 0 eV": 0.47, "0 to 0.3 eV": 0.3, "0 to 1.5 eV": 0.4}, "shares_at_the_fermi_level_percent": {"Co 3d": 67, "B 2p": 18, "Ca 3d": 6, "the rest": 8}, "states_at_the_fermi_level_per_eV_per_atom_of_its_element": {"Ca 3d": 0.12, "Co 3d": 0.52, "B 2p": 0.19}}, "structure": {"cell": {"a": 5.103, "b": 9.152, "c": 15.953}, "sites": [["Ca", "4a", 0, 0, 0], ["Ca", "8i", 0, 0, 0.1829], ["Co", "8f", 0.25, 0.25, 0.25], ["Co", "8i", 0, 0, 0.416], ["Co", "16j", 0.25, 0.25, 0.0854], ["B", "8h", 0, 0.3347, 0], ["B", "16m", 0, 0.1616, 0.3303]], "relaxed_in": "r²SCAN", "starting_structure": "a guess, made by putting other elements into another crystal's structure, and relaxing or resizing it with learned potentials"}, "ground_state": {"method": "r²SCAN", "program": "our DFT code", "energy_above_hull_meV_per_atom": 43, "magnetic_order": "none"}, "notes_on_the_results": {"notes": ["Within 1.5 eV of the Fermi level the density of states, per eV and atom and averaged over about 0.1 eV, is highest (2.06) at −0.80 eV. It stays above half of that from −1.98 to −0.53 eV, which reaches beyond those 1.5 eV. Within 1.5 eV of the Fermi level it is lowest (0.14) at +0.50 eV."]}, "run_times": {"this_property": ["Our DFT code, r²SCAN single point with density of states, 2 runs (17 atoms, 8×8×8 k-mesh, 15×15×15 k-mesh for the density of states): 69 to 70 s each on 16 vCPUs (AMD EPYC).", "Of these, the runs added for the analysis of the shells (methods run: r²SCAN) used 19 vCPU-minutes.", "Of these, the runs added for the analysis of the Fermi level (methods run: r²SCAN) used 18 vCPU-minutes.", "A calculation may also rest on runs that weren't added for it."]}}